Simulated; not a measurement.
{"material": "amorphous Hf₃₅Ta₂₄Si₂₂La₁₉ oxide", "family": "amorphous high-κ oxides", "design": {"base": "Hf", "second": "Si", "second_percent": 22, "third": "La", "third_percent": 19, "fourth": "Ta", "fourth_percent": 24, "nitrogen": 0}, "nominal_atomic_percent": {"Hf": 11.57, "La": 6.28, "O": 66.94, "Si": 7.27, "Ta": 7.93}, "method": "One cell of this glass, which learned potentials quenched from the melt and DFT then relaxed. One cell's values scatter about the glass's. Springs kept the hot anions from pairing. So fast a quench leaves more disorder than a real glass has, and the composition may really crystallise or unmix. VASP then calculated the cells in r²SCAN+rVV10 at one k-point, without spin. A cell counts as relaxed if no force is over 0.15 eV/Å. A learned potential proposes how the ions follow a strain or a field, and directions in which it slides are pinned. That can leave one cell's modulus a fifth too high. The moduli are Voigt's averages, an upper bound. Neighbours are counted within 1.32 times the cation's usual distance to its three nearest anions, and their means are over the cations. The mean bond length averages each kind of bond's median. The formation energy is from the elements' crystals and molecules, whose runs had their own cutoff and k-meshes, with no correction. The electrons' responses are plain r²SCAN's. The spectrum is of independent electrons on a finer mesh, with the empty bands raised by HSE06's shift. Tauc's line is fitted where α is 30,000 to 200,000 per cm, and no gap is given where it ends well below the cells' lowest transitions. The index is at 633 nm, from ε∞ in a finite field, with that spectrum's dispersion.", "check_against_measurements": {"summary": "Against measurements on dense films and bulk glasses of oxides and oxynitrides, this method's mean error, and its root-mean-square error in a change, were: density 1% low and 5% (45 cases); Young's modulus 18% low and 21% (29 cases); index 1% high and 3% (34 cases); dielectric constant κ 3% low and 37% (76 cases); Tauc gap 13% low and 23% (31 cases, and 1 with no value). Over amorphous materials of all sorts, they were 1% high and 2% for 50 bond lengths, and 1% high and 13% for 53 coordination numbers. No formation energy or thermal conductivity was compared.", "properties": {"density": {"bar": "met", "least_change_taken_as_resolved": "12%"}, "Young's modulus": {"bar": "missed, with an error in a change of 21% (23% among films), against a bar of 11% and 64% for predicting no change", "least_change_taken_as_resolved": "26%"}, "refractive index": {"bar": "missed, with an error in a change of 4.1% among films, against a bar of 3.5% and 19% for predicting no change", "least_change_taken_as_resolved": "7%"}, "dielectric constant κ": {"bar": "missed, with an error in a change of 37% (45% among films), against a bar of 15% and 90% for predicting no change", "least_change_taken_as_resolved": "57%"}, "Tauc gap": {"bar": "missed, with an error in a change of 23%, against a bar of 9% and 39% for predicting no change", "least_change_taken_as_resolved": "26%"}, "mean bond length": {"bar": "missed, with an error in a change of 2.7% among films, against a bar of 2% and 22% for predicting no change", "least_change_taken_as_resolved": "4%"}, "mean coordination number": {"bar": "missed, with an error in a change of 13% (15% among films), against a bar of 10% and 69% for predicting no change", "least_change_taken_as_resolved": "17%"}}}, "atoms_in_the_cell": {"Hf": 12, "La": 6, "O": 67, "Si": 7, "Ta": 8}, "density_g_per_cm3": 6.961, "youngs_modulus_gpa": 100.44, "mean_coordination": 5.879, "mean_bond_length_angstrom": 2.105, "formation_energy_ev_per_atom": -3.407, "bulk_modulus_gpa": 87.183, "shear_modulus_gpa": 38.395, "failures": [], "structure_from_the_learned_potential": {"cubic_cell_side_angstrom": 11.103, "positions_angstrom": {"Hf": [[8.595, 7.787, 10.613], [2.704, 8.609, 8.657], [0.688, 6.951, 10.741], [8.059, 5.298, 1.774], [4.114, 7.81, 5.571], [5.272, 6.888, 10.621], [1.514, 2.712, 7.274], [3.995, 0.843, 1.9], [3.111, 5.425, 8.452], [4.865, 3.451, 0.148], [6.657, 1.935, 3.358], [7.826, 5.365, 4.85]], "La": [[0.93, 10.942, 10.547], [6.256, 8.715, 2.727], [6.772, 9.272, 7.826], [4.289, 0.147, 5.487], [0.951, 0.936, 4.37], [7.498, 0.536, 10.604]], "O": [[1.241, 5.628, 4.157], [8.847, 2.464, 9.569], [10.836, 8.323, 6.585], [9.702, 5.007, 4.442], [10.662, 2.622, 7.51], [1.431, 4.317, 8.65], [10.495, 7.421, 4.067], [9.276, 8.523, 8.505], [3.437, 3.98, 6.821], [5.777, 7.308, 6.827], [3.137, 10.585, 9.547], [5.505, 0.196, 3.163], [3.521, 3.816, 9.816], [1.188, 5.024, 0.06], [5.392, 2.518, 4.853], [3.054, 6.963, 7.189], [7.731, 4.405, 8.416], [7.355, 3.968, 3.366], [7.715, 4.534, 11.078], [11.06, 5.848, 6.429], [10.981, 10.053, 2.839], [3.009, 0.914, 3.586], [0.314, 2.409, 0.446], [1.027, 3.426, 2.686], [2.411, 1.209, 6.397], [1.915, 8.625, 10.835], [7.077, 7.09, 9.248], [3.084, 2.314, 0.596], [9.938, 6.377, 9.707], [3.208, 6.752, 9.931], [9.772, 0.06, 0.565], [10.333, 1.68, 2.754], [5.382, 2.437, 1.824], [6.337, 4.7, 6.133], [9.641, 4.042, 1.727], [5.072, 10.878, 0.373], [3.647, 9.361, 6.911], [5.53, 8.964, 4.793], [0.947, 7.213, 8.721], [9.448, 6.728, 1.5], [8.441, 6.384, 6.775], [7.022, 7.111, 0.734], [7.417, 6.603, 3.435], [4.511, 5.975, 4.776], [8.163, 0.84, 4.425], [0.958, 9.808, 8.471], [1.498, 1.846, 9.238], [10.423, 8.546, 0.251], [5.183, 5.489, 8.866], [3.119, 8.517, 3.616], [8.606, 10.182, 6.509], [10.982, 0.016, 6.083], [6.324, 2.721, 10.046], [8.337, 1.662, 7.032], [4.379, 7.999, 1.174], [7.64, 9.467, 10.341], [9.847, 0.316, 8.757], [1.053, 3.239, 5.276], [5.024, 5.279, 0.68], [8.615, 9.296, 2.443], [4.802, 8.75, 9.596], [3.237, 3.86, 3.928], [2.558, 10.452, 1.484], [1.074, 7.521, 1.849], [7.734, 0.994, 1.838], [5.776, 11.068, 9.008], [6.376, 0.155, 6.328]], "Si": [[10.913, 6.012, 4.821], [7.678, 3.61, 9.777], [1.647, 4.072, 4.023], [10.811, 2.993, 1.843], [7.909, 0.467, 6.0], [9.487, 1.811, 8.169], [4.669, 10.387, 9.965]], "Ta": [[1.732, 3.316, 10.458], [10.278, 6.941, 7.809], [10.372, 8.226, 2.353], [6.705, 5.909, 7.744], [9.334, 0.06, 2.298], [2.709, 8.608, 1.783], [4.523, 4.176, 5.311], [10.467, 9.985, 7.398]]}}, "structure_relaxed_by_dft": {"cubic_cell_side_angstrom": 11.073, "positions_angstrom": {"Hf": [[8.568, 7.768, 10.591], [2.699, 8.582, 8.642], [0.666, 6.908, 10.742], [8.022, 5.299, 1.777], [4.078, 7.793, 5.55], [5.26, 6.871, 10.59], [1.52, 2.713, 7.241], [3.987, 0.848, 1.89], [3.097, 5.409, 8.43], [4.854, 3.448, 0.143], [6.639, 1.946, 3.338], [7.808, 5.356, 4.853]], "La": [[0.9, 10.911, 10.523], [6.219, 8.675, 2.75], [6.723, 9.236, 7.769], [4.284, 0.152, 5.468], [0.934, 0.91, 4.349], [7.511, 0.542, 10.549]], "O": [[1.254, 5.618, 4.152], [8.857, 2.475, 9.554], [10.846, 8.274, 6.581], [9.676, 4.978, 4.408], [10.634, 2.653, 7.479], [1.417, 4.306, 8.64], [10.46, 7.401, 4.073], [9.259, 8.485, 8.49], [3.401, 3.999, 6.778], [5.723, 7.267, 6.83], [3.123, 10.557, 9.529], [5.487, 0.191, 3.154], [3.514, 3.792, 9.776], [1.175, 4.999, 0.083], [5.384, 2.498, 4.849], [3.032, 6.947, 7.164], [7.739, 4.385, 8.371], [7.319, 3.962, 3.366], [7.698, 4.579, 11.025], [11.032, 5.799, 6.415], [10.942, 10.039, 2.851], [2.994, 0.936, 3.574], [0.302, 2.372, 0.433], [1.012, 3.448, 2.644], [2.403, 1.205, 6.373], [1.922, 8.581, 10.832], [7.062, 7.066, 9.229], [3.071, 2.318, 0.606], [9.918, 6.348, 9.708], [3.214, 6.736, 9.903], [9.736, 0.066, 0.565], [10.297, 1.682, 2.751], [5.362, 2.452, 1.832], [6.311, 4.68, 6.122], [9.575, 4.008, 1.699], [5.061, 10.864, 0.37], [3.637, 9.343, 6.894], [5.544, 8.933, 4.846], [0.958, 7.162, 8.725], [9.434, 6.703, 1.486], [8.41, 6.377, 6.745], [7.003, 7.103, 0.749], [7.406, 6.6, 3.436], [4.518, 5.97, 4.739], [8.162, 0.838, 4.396], [0.945, 9.755, 8.475], [1.481, 1.833, 9.2], [10.402, 8.537, 0.264], [5.17, 5.454, 8.861], [3.153, 8.506, 3.606], [8.596, 10.138, 6.475], [10.959, 0.037, 6.105], [6.334, 2.717, 10.038], [8.327, 1.659, 7.007], [4.381, 7.999, 1.147], [7.606, 9.439, 10.316], [9.82, 0.316, 8.735], [1.046, 3.218, 5.238], [5.017, 5.27, 0.695], [8.583, 9.267, 2.437], [4.798, 8.729, 9.558], [3.236, 3.847, 3.886], [2.534, 10.443, 1.483], [1.073, 7.497, 1.868], [7.688, 0.993, 1.813], [5.769, 11.045, 8.968], [6.373, 0.156, 6.302]], "Si": [[10.885, 5.982, 4.805], [7.679, 3.616, 9.752], [1.645, 4.058, 3.989], [10.766, 2.981, 1.823], [7.904, 0.464, 5.974], [9.478, 1.821, 8.144], [4.662, 10.368, 9.932]], "Ta": [[1.723, 3.295, 10.429], [10.262, 6.893, 7.799], [10.34, 8.21, 2.357], [6.678, 5.877, 7.732], [9.284, 0.069, 2.307], [2.699, 8.594, 1.753], [4.51, 4.167, 5.272], [10.43, 9.939, 7.388]]}}, "run_times": ["melt and quench on the learned potential PET-MAD-S 1.6 (with VASP's single points, to correct its pressure), 6 runs (97 to 102 atoms): 10,014 to 11,877 s each on 4 vCPUs (AMD EPYC).", "r²SCAN+rVV10 relaxation in VASP, 6 runs (97 to 102 atoms): 591 to 5,777 s each on 16 vCPUs (AMD EPYC, Intel Xeon).", "r²SCAN response to a field in VASP, 4 runs (97 to 102 atoms): 2,281 to 3,308 s each on 16 vCPUs (AMD EPYC).", "r²SCAN+rVV10 force constants in VASP, 4 runs (97 to 102 atoms): 894 to 2,264 s each on 16 vCPUs (AMD EPYC, Intel Xeon).", "r²SCAN+rVV10 elastic constants in VASP, 5 runs (97 to 102 atoms): 1,307 to 1,765 s each on 16 vCPUs (AMD EPYC, Intel Xeon).", "HSE06 levels in VASP, 4 runs (97 to 102 atoms): 283 to 408 s each on 16 vCPUs (AMD EPYC, Intel Xeon).", "r²SCAN optical spectrum in VASP, 4 runs (97 to 102 atoms): 798 to 1,266 s each on 16 vCPUs (AMD EPYC, Intel Xeon).", "r²SCAN+rVV10 elastic constants in VASP, with no result: 1,466 s on 16 vCPUs (Intel Xeon)."]}